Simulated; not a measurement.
{"formula": "Cu2ZnSi0.75Sn0.25S4", "space_group": "Pmn2_1", "property": "random alloy", "of": {"alloy": "Cu2ZnSi1-xSnxS4", "x": 0.25}, "method": {"name": "r²SCAN on a special quasirandom cell of 128 atoms, at 0 K and without the entropy of mixing; the gap is HSE06's without spin–orbit coupling, self-consistent on one k-point, plus what a dense mesh adds in the end members, and with degenerate band edges averaged", "program": "The DFT code, and icet 4.0 for the arrangement", "known_error": "In our tests on 80 compounds of Cu or Ag, HSE06 missed the measured gap by 0.35 eV on average, and was usually too narrow."}, "notes": ["A point with no name holds a band edge of an end member, and in the alloy may lie on a valley's slope.", "In our tests two codes' mixing energies differed by up to 1.3 meV per atom, which here would be 0.06 eV in the interaction parameter.", "The cell holds only 4 Sn atoms, so it is a rough stand-in for a random alloy, above all for the bowing.", "The distances are means over each shared site's 4 nearest atoms.", "The formation energy is relative to fcc Cu, hcp Zn, diamond Si, grey Sn and orthorhombic S₈.", "Coordinates of k are in the reciprocal axes of the conventional cell."], "structure": {"cell": {"a": 7.387, "b": 6.462, "c": 6.162}, "sites": [["Cu", "4b", 0.2487, 0.1708, 0], ["Zn", "2a", 0, 0.345, 0.4917], [{"Si": 0.75, "Sn": 0.25}, "2a", 0, 0.6683, 0.9908], ["S", "2a", 0, 0.3457, 0.8719], ["S", "2a", 0, 0.6781, 0.3507], ["S", "4b", 0.2421, 0.8363, 0.8692]], "relaxed_in": "r²SCAN", "starting_structure": "one between the relaxed Cu2ZnSiS4 and Cu2ZnSnS4, both begun in the structure of Cu2ZnSiS4, which is a measured one from the Crystallography Open Database"}, "values": {"band_gap_eV": 2.07, "band_gap_with_spin_orbit_eV": 2.07, "gap_type": "direct", "valence_top_at": "Γ", "conduction_bottom_at": "Γ", "gaps_to_the_conduction_edge_at_other_points_eV": {"near k = (0, 0, 0.4)": 2.41}, "bowing_at_this_x_eV": 1.26, "end_members_gaps_in_this_structure_eV": {"Cu2ZnSiS4": 2.67, "Cu2ZnSnS4": 1.22}, "mixing_energy_meV_per_atom": 5.8, "interaction_parameter_eV_per_shared_site": 0.248, "formation_energy_eV_per_atom": -0.644, "density_g_per_cm3": 4.19, "volume_Å3_per_atom": 18.39, "volume_above_vegards_law_percent": 0.0, "mean_nearest_neighbour_distances_Å": {"Si–S": 2.15, "Sn–S": 2.41}}, "ground_state": {"method": "r²SCAN", "program": "dft", "energy_above_hull_meV_per_atom": 10}, "notes_on_the_results": {"notes": ["Among measured and predicted phases the hull is of Cu2ZnSiS4 (Pc), Cu3SnS4 (I-42m), ZnS (F-43m) and SnS (Pnma), and lies 4 meV per atom below the end members in this structure, from which the mixing energy is taken.", "The structure is the supercell's average, in Cu2ZnSiS4's symmetry, and the atoms lie up to 0.23 Å from its sites. A learned potential took the relaxation's first steps, and DFT finished it."]}, "run_times": {"this_property": ["r²SCAN single point, 2 runs (16 atoms): 17 s (150 k-points) and 30 s (36 k-points, spin-polarised) on 4 vCPUs (AMD EPYC).", "r²SCAN relaxation (16 atoms, 36 k-points, 4 steps): 11 s on 4 vCPUs (AMD EPYC).", "r²SCAN single point with band energies (16 atoms, 36 k-points, bands at 72 k-points): 8 s on 16 vCPUs (AMD EPYC).", "r²SCAN single point with band energies (16 atoms, 36 k-points, bands at 4 k-points): 16 s on 4 vCPUs (AMD EPYC).", "The learned potential PET-MAD, first guess at the structure, which DFT may not use (16 atoms): 13 s on 4 vCPUs (AMD EPYC).", "r²SCAN single point, 9 runs (16 atoms): from 14 s (36 k-points, light settings) to 32 s (64 k-points) on 4 vCPUs (AMD EPYC), summing to 3.6 min.", "r²SCAN relaxation, 2 runs: 22 s (16 atoms, 72 k-points, 5 steps) and 1.8 min (128 atoms, 2×2×2 k-mesh, 4 steps) on 16 vCPUs.", "r²SCAN relaxation, 2 runs (16 atoms): 17 s (36 k-points, 2 steps) and 19 s (24 k-points, 5 steps) on 4 vCPUs (AMD EPYC).", "r²SCAN single point with band energies, 2 runs: 24 s (16 atoms, 72 k-points, bands at 95 k-points) and 44 s (128 atoms, 1 k-point, bands at 2 k-points) on 16 vCPUs (Intel Xeon).", "r²SCAN single point with band energies, 3 runs (16 atoms): from 11 s (8 k-points, bands at 2 k-points) to 19 s (72 k-points, bands at 4 k-points) on 4 vCPUs (AMD EPYC), summing to 42 s.", "The learned potential PET-MAD, relaxations of the shaken end members, with the choice of their supercell (128 atoms): 70 s on 4 vCPUs (AMD EPYC).", "HSE06 single point with band energies, 4 runs (16 atoms, bands at 2 k-points): from 28 s (8 k-points) to 39 s (54 k-points) on 16 vCPUs (AMD EPYC), summing to 2.2 min.", "icet and the learned potential PET-MAD, search for a special quasirandom structure, and its relaxation to start DFT from (128 atoms): 57 s on 4 vCPUs (AMD EPYC).", "r²SCAN+SOC single point with band energies, 2 runs (16 atoms, 8 k-points, bands at 2 k-points): 30 to 37 s each on 4 vCPUs (AMD EPYC).", "HSE06 single point with unfolded bands (128 atoms, 1 k-point, bands at 2 k-points): 33 min on 32 vCPUs (AMD EPYC).", "Together these used 20 vCPU-hours.", "Its runs, timed or not, include those on its pure end members."]}}